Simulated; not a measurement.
{"formula": "BaCdV2O7", "space_group": "Pnma", "property": "Bader charges", "method": {"name": "r²SCAN, with Bader's analysis of the density", "program": "our DFT code", "known_error": "In our tests on over 100 crystals, our DFT code's and VASP's mean charges of an element differed by 0.01 e in the median, and by about 0.3 e at most, in perchlorates, where our DFT code's match a calculation with all the electrons."}, "notes": ["Sites are numbered by element in the order of the structure's list, and are given only where an element's atoms differ by 0.05 e or more.", "A Bader charge is not an oxidation state: in a salt it's usually smaller, and in an alloy it also counts how the atoms share the space.", "Our own script averages the atoms' charges, and gives any maximum of the density on a bond between two like atoms of a non-metal or metalloid to those atoms.", "The remaining notes are on the crystal's structure and ground state.", "In our tests on thirteen oxides of pentavalent V, the gap in r²SCAN was from 13% narrower than the measured one to 30% wider, and more often wider."], "values": {"mean_charges_e": {"Ba": 1.7, "Cd": 1.42, "V": 2.24, "O": -1.08}, "charges_of_unlike_sites_e": {"O1": -1.11, "O2": -1.03, "O3": -1.01, "O4": -1.12, "O5": -1.1}, "mean_basin_volumes_Å3": {"Ba": 24.1, "Cd": 15.2, "V": 7.5, "O": 15.6}}, "structure": {"cell": {"a": 15.404, "b": 5.699, "c": 7.437}, "sites": [["Ba", "4c", 0.2133, 0.25, 0.1425], ["Cd", "4c", 0.4489, 0.25, 0.3823], ["V", "4c", 0.1413, 0.25, 0.6656], ["V", "4c", 0.44, 0.25, 0.8022], ["O", "4c", 0.0354, 0.25, 0.5607], ["O", "4c", 0.2231, 0.25, 0.5214], ["O", "4c", 0.3492, 0.25, 0.9178], ["O", "8d", 0.0578, 0.5108, 0.1615], ["O", "8d", 0.1509, 0.0111, 0.8005]], "relaxed_in": "r²SCAN", "starting_structure": "a calculated one from the Materials Project"}, "ground_state": {"method": "r²SCAN", "program": "our DFT code", "energy_above_hull_meV_per_atom": 2, "magnetic_order": "none"}, "run_times": {"this_property": ["Our DFT code, r²SCAN single point with Bader charges (44 atoms, 60 k-points): 37 s on 16 vCPUs (Intel Xeon)."]}}